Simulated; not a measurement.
{"formula": "NiIr5Zn6", "space_group": "Cmmm", "property": "Mössbauer parameters", "of": {"nucleus": "193Ir"}, "method": {"name": "r²SCAN", "program": "dft", "known_error": "These runs use's own PAW data, which differ from the ground state's."}, "notes": ["Spin–orbit coupling is left out, which can move the gradients at and beside Ir. In our tests it moved some heavy elements' by next to nothing, and Bi's in Bi₂Se₃ by over half."], "caution": "Some of these results are doubtful; see the notes after them.", "values": {"sites": {"Ir1": {"isomer_shift_mm_per_s": -0.97, "quadrupole_splitting_mm_per_s": 1.19, "Vzz_1e21_V_per_m2": 7.56, "asymmetry": 0.35, "Vzz_axis": "along c"}, "Ir2": {"isomer_shift_mm_per_s": -1.05, "quadrupole_splitting_mm_per_s": -0.56, "Vzz_1e21_V_per_m2": -3.62, "asymmetry": 0.11, "Vzz_axis": "along c"}, "Ir3": {"isomer_shift_mm_per_s": -1.17, "quadrupole_splitting_mm_per_s": null}}, "mean_isomer_shift_mm_per_s": -1.08}, "structure": {"cell": {"a": 4.211, "b": 12.632, "c": 5.987}, "sites": [["Ni", "2a", 0, 0, 0], ["Ir", "2d", 0, 0, 0.5], ["Ir", "4i", 0, 0.334, 0], ["Ir", "4j", 0, 0.3346, 0.5], ["Zn", "4l", 0, 0.5, 0.2433], ["Zn", "8n", 0, 0.1648, 0.2481]], "relaxed_in": "r²SCAN", "starting_structure": "a calculated one from the Alexandria database"}, "ground_state": {"method": "r²SCAN", "program": "dft", "energy_above_hull_meV_per_atom": 49, "magnetic_order": "none"}, "notes_on_the_results": {"notes": ["The parameters are for atoms at rest. Velocities are for the γ ray of 73 keV. The splitting has the sign of eQVzz, for the ground level's tabulated quadrupole moment Q of +751 mb (Stone, IAEA, INDC(NDS)-0833, 2021). A site's number counts its element's sites in the structure's order.", "At Ir2, a coarser mesh of k-points changes the quadrupole splitting by 0.11 mm/s.", "At Ir3 the quadrupole splitting comes out as 0.31 mm/s in size. That isn't given as a value, since a coarser mesh of k-points changes it by 0.10 mm/s.", "By Löwdin's projections in the DFT code, Ir1's d orbitals hold 8.48 electrons, and dxy + dx²−y² − (dxz + dyz)/2 − dz² is −0.08, with z along the axis of Vzz; Ir2's d orbitals hold 8.49 electrons, and dxy + dx²−y² − (dxz + dyz)/2 − dz² is +0.02, with z along the axis of Vzz. These counts move charge from anions to cations, so they compare only between sites with like neighbours, and to about 0.03 electron. A positive imbalance makes Vzz more positive, but uneven p orbitals, which aren't counted, often outweigh it.", "The isomer shift is against Ir metal, from the density at the nucleus by a straight line that is fitted to the measured shifts of 7 sites. So few sites make the known error itself unsure, and five of them are complex ions, which we calculated in salts of our own choice."]}, "run_times": {"this_property": ["r²SCAN single point with electric field gradients (12 atoms, 1,200 k-points): 96 s on 4 vCPUs (Intel Xeon).", "r²SCAN single point with electric field gradients on a coarser k-mesh as a check (12 atoms, 540 k-points): 2.5 min on 4 vCPUs (Intel Xeon).", "r²SCAN single point (12 atoms, 540 k-points): 77 s on 4 vCPUs (Intel Xeon).", "Together these used 21 vCPU-minutes."]}}